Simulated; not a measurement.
{"formula": "Sr2MgIr3As4", "space_group": "P-4m2", "property": "Mössbauer parameters", "of": {"nucleus": "193Ir"}, "method": {"name": "r²SCAN", "program": "dft", "known_error": "These runs use's own PAW data, which differ from the ground state's."}, "notes": ["Spin–orbit coupling is left out, which can move the gradients at and beside Ir. In our tests it moved some heavy elements' by next to nothing, and Bi's in Bi₂Se₃ by over half."], "caution": "Some of these results are doubtful; see the notes after them.", "structure": {"cell": {"a": 4.385, "c": 10.219}, "sites": [["Sr", "2g", 0, 0.5, 0.2613], ["Mg", "1a", 0, 0, 0], ["Ir", "1b", 0.5, 0.5, 0], ["Ir", "2g", 0, 0.5, 0.6093], ["As", "1c", 0.5, 0.5, 0.5], ["As", "1d", 0, 0, 0.5], ["As", "2g", 0, 0.5, 0.8558]], "relaxed_in": "r²SCAN", "starting_structure": "a calculated one from the Alexandria database"}, "values": {"sites": {"Ir1": {"isomer_shift_mm_per_s": -1.17, "quadrupole_splitting_mm_per_s": -0.39, "Vzz_1e21_V_per_m2": -2.56, "asymmetry": 0, "Vzz_axis": "along c"}, "Ir2": {"isomer_shift_mm_per_s": 0.18, "quadrupole_splitting_mm_per_s": -1.39, "Vzz_1e21_V_per_m2": -8.31, "asymmetry": 0.74, "Vzz_axis": "along c (towards a neighbouring As)"}}, "mean_isomer_shift_mm_per_s": -0.27}, "ground_state": {"method": "r²SCAN", "program": "dft", "energy_above_hull_meV_per_atom": 125, "magnetic_order": "none"}, "notes_on_the_results": {"notes": ["The parameters are for atoms at rest. Velocities are for the γ ray of 73 keV. The splitting has the sign of eQVzz, for the ground level's tabulated quadrupole moment Q of +751 mb (Stone, IAEA, INDC(NDS)-0833, 2021). A site's number counts its element's sites in the structure's order.", "At Ir1, a coarser mesh of k-points changes the quadrupole splitting by 0.05 mm/s.", "By Löwdin's projections in the DFT code, Ir1's d orbitals hold 8.28 electrons, and dxy + dx²−y² − (dxz + dyz)/2 − dz² is +0.03, with z along the axis of Vzz; Ir2's d orbitals hold 8.10 electrons, and dxy + dx²−y² − (dxz + dyz)/2 − dz² is −0.17, with z along the axis of Vzz. These counts move charge from anions to cations, so they compare only between sites with like neighbours, and to about 0.03 electron. A positive imbalance makes Vzz more positive, but uneven p orbitals, which aren't counted, often outweigh it.", "The isomer shift is against Ir metal, from the density at the nucleus by a straight line that is fitted to the measured shifts of 7 sites. So few sites make the known error itself unsure, and five of them are complex ions, which we calculated in salts of our own choice."]}, "run_times": {"this_property": ["r²SCAN single point with electric field gradients (10 atoms, 2,028 k-points): 4.9 min on 4 vCPUs (Intel Xeon).", "r²SCAN single point with electric field gradients on a coarser k-mesh as a check (10 atoms, 968 k-points): 68 s on 4 vCPUs (Intel Xeon).", "r²SCAN single point (10 atoms, 432 k-points): 23 s on 4 vCPUs (AMD EPYC).", "Together these used 26 vCPU-minutes."]}}